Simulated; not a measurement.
{"formula": "Mg4In4Sn", "space_group": "I4/mmm", "property": "optical response and colour of a metal", "method": {"name": "r²SCAN", "program": "dft", "known_error": "In our tests on 21 metals, its reflectance near 633 nm missed the measured one by 4 percentage points in the median, but by 19 to 28 in copper, TiN and AuAl₂, and in an earlier test by 38 in VN."}, "notes": ["The spectrum is that of independent particles, without local fields or spin–orbit coupling. The free electrons' damping isn't calculated, but taken as 0.1 eV. The transitions between bands are smeared by 0.1 eV, and their lifetimes, which would smooth peaks and dips, are left out.", "A reflectance is a flat surface's at normal incidence, and the colour is that of its mirror reflection in daylight. They and ε are means over polarisations. The film is free-standing and has that mean ε, and the sunlight is AM1.5G. The sphere is far smaller than the wavelength, and a value for a range is a mean over photon energy.", "The lowest plasmon is taken as the first energy at which ε₁ rises through zero with an ε₂ under 2, or under 5 if that zero is sharp. The strongest peak of energy loss can lie far higher. Over 8 eV ε₁ often grazes zero, so the plasmon can be many eV wide, and another zero could have counted. Its energy hasn't been tested against measurement."], "values": {"unscreened_plasma_energy_of_free_electrons_eV": 7.62, "least_unscreened_plasma_energy_over_polarisations_eV": 7.16, "polarisation_of_plasmon_and_onset": "none, as they are those of the mean ε", "lowest_plasmon_eV": 11.7, "interband_onset_eV": null, "reflectance_percent": {"450 nm": 87, "550 nm": 86, "633 nm": 84, "650 nm": 84}, "permittivity_at_633_nm": {"ε1": -34, "ε2": 26}, "interband_ε2": {"0.5 eV": 136, "0.75 eV": 73, "1 eV": 62, "1.25 eV": 55, "1.5 eV": 38, "2 eV": 25, "3 eV": 5.8, "5 eV": 1.0}, "plasmonic_quality_−ε1/ε2_at_633_nm": 1.3, "colour_CIELAB": {"L*": 94, "a*": 0, "b*": -1, "C*": 1}, "sunlight_absorbed_by_an_opaque_piece_percent": 15, "daylight_through_a_10_nm_film_percent": 12, "width_of_hyperbolic_range_eV": 0.0, "absorption_of_a_small_sphere_in_water_um2_per_um3": {"400 to 700 nm": 4.6, "700 to 1350 nm": 1.7}, "mean_interband_ε2_from_800_to_2500_nm": 66}, "structure": {"cell": {"a": 9.784, "c": 4.425}, "sites": [["Mg", "8h", 0.3343, 0.3343, 0], ["In", "8i", 0.3291, 0, 0], ["Sn", "2a", 0, 0, 0]], "relaxed_in": "r²SCAN", "starting_structure": "a calculated one from the Alexandria database"}, "ground_state": {"method": "r²SCAN", "program": "dft", "energy_above_hull_meV_per_atom": 78, "magnetic_order": "none"}, "notes_on_the_results": {"notes": ["The free electrons' plasma energy is 7.62 eV (7.8 across c and 7.2 along c). With the transitions between bands, the lowest plasmon lies at 11.70 eV, where the mean ε₁ rises through zero and ε₂, with the free electrons' part, is 0.10.", "The mean ε₂ of the transitions between bands is already over 1 at 0.3 eV, the lowest energy that is looked at, so no onset is given. A clear window, in which it stays under 1 just above the plasmon, is looked for only where the plasmon lies under 5 eV.", "At 633 nm, by axis, ε is −38 + 17i across c and −28 + 44i along c. Depending on the polarisation, it reflects 88% across c and 77% along c, a contrast of 11 points.", "The absorption of a small sphere of it in water has no strong, clear peak between 0.5 and 5 eV, but rises to 83 μm² per μm³ by 5 eV. The sphere's plasmon needs ε₁ near −3.5 and a small ε₂."]}, "run_times": {"this_property": ["r²SCAN single point with independent-particle optics (9 atoms, 320 k-points, 80-point k-mesh for the optics, 115 bands, k·p interpolation between the k-points): 75 s on 4 vCPUs (AMD EPYC)."]}}